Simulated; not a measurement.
{"formula": "C7H10F6O4", "space_group": "C2/c", "property": "spin–orbit splittings at the band edges", "method": {"name": "r²SCAN with spin–orbit coupling", "program": "dft", "known_error": "In our tests on 11 semiconductors with no atom heavier than tellurium, r²SCAN's split-off energies were typically 5% under the measured ones (in Carrier and Wei, arXiv:cond-mat/0403409), while its gaps are usually too narrow, and its spin splittings have had only one test against measurement (Sakano et al., arXiv:1205.3005)."}, "notes": ["The bands, and so the gap, were made self-consistent with spin–orbit coupling, with no atom moved.", "The crystal has an inversion, which with time reversal keeps every level twofold, so no band's spins are split.", "The remaining notes are on the crystal's structure and ground state.", "In a crystal of molecules, the gap in r²SCAN+rVV10 was typically 35 to 45% narrower than by G₀W₀ in our tests."], "structure": {"cell": {"a": 17.47, "b": 6.522, "c": 9.025, "beta": 107.18}, "sites": [["C", "4e", 0, 0.0767, 0.25], ["C", "8f", 0.0667, 0.209, 0.2207], ["C", "8f", 0.138, 0.0709, 0.2163], ["C", "8f", 0.1542, 0.5138, 0.85], ["H", "8f", 0.0106, 0.3558, 0.4361], ["H", "8f", 0.0247, -0.0207, 0.3511], ["H", "8f", 0.1478, 0.4521, 0.7348], ["H", "8f", 0.1493, 0.3914, 0.9282], ["H", "8f", 0.2119, 0.4097, 0.3946], ["O", "8f", 0.0439, 0.3072, 0.0771], ["O", "8f", 0.0903, 0.3462, 0.3465], ["F", "8f", 0.1134, 0.0892, 0.6204], ["F", "8f", 0.1757, -0.0041, 0.3572], ["F", "8f", 0.1922, 0.174, 0.1665]], "relaxed_in": "r²SCAN+rVV10", "starting_structure": "a measured one from the Crystallography Open Database"}, "values": {"r²SCAN_gap_without_the_coupling_eV": 6.93, "r²SCAN_gap_with_the_coupling_eV": 6.93, "valence_top_at": "Γ", "conduction_bottom_at": "Γ", "valence_spin_splitting_meV": 0, "valence_spin_splitting_coefficient_α_eV_Å": 0, "conduction_spin_splitting_meV": 0, "conduction_spin_splitting_coefficient_α_eV_Å": 0}, "ground_state": {"method": "r²SCAN+rVV10", "program": "dft", "energy_above_hull_meV_per_atom": 259, "magnetic_order": "none"}, "notes_on_the_results": {"notes": ["Without the coupling, neither edge is a threefold level that lies clear of the other bands, so no split-off energy is given.", "The remaining notes are on the crystal's structure and ground state.", "Its volume ends 7% smaller than in the measured structure from which it began. The calculation leaves out thermal and zero-point expansion."]}, "run_times": {"this_property": ["r²SCAN single point, 2 runs (54 atoms): 7 s (30 k-points) and 9 s (100 k-points) on 16 vCPUs.", "r²SCAN single point with band energies, 2 runs (54 atoms, 30 k-points): 6 s (bands at 5 k-points) and 23 s (bands at 74 k-points) on 16 vCPUs.", "r²SCAN+SOC single point with band energies (54 atoms, 30 k-points, with a search for the band edges over many further k-points): 20 s on 16 vCPUs (AMD EPYC).", "Together these used 17 vCPU-minutes."]}}